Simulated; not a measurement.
{"layers_of": "NH3", "formula": "H3N", "series": "Only the coverage changes.", "face": "Al₃Ti(110)", "about": "Part of a network of reactions for the thermal atomic layer deposition of Al3Ti on itself. The slab was cut from the crystal at rev-vdW-DF2's lattice (a = 3.833, c = 8.610 Å), and is 8.1 Å thick, with its lowest 57% of atoms held and Al outermost. In rev-vdW-DF2 it had the lowest surface energy of 23 endings of 9 low-index faces that aren't polar, each in its smallest cell, at chemical potentials midway between those of the film's equilibria with its two neighbouring solids. In rev-vdW-DF2's tests of this slab with Cl, CO and an adatom, a finer k-mesh than the energies' moved an energy of adsorption by up to 0.03 eV (1.9%), a wider cell (where the site was the same) by 0.007 eV (0.5%), and more held layers by 0.07 eV (4.5%), where the percentages are of those energies' mean size.", "method": "Plane-wave PAW DFT in our DFT code. rev-vdW-DF2 made the structures and vibrations, from starts that learned potentials proposed, and r²SCAN+rVV10, optB88-vdW and RPBE are single points on those structures. optB88-vdW is close kin to rev-vdW-DF2, so their agreement shows little. RPBE has no dispersion, so it binds large fragments too weakly, to the slab and to each other. A star marks what is adsorbed. Energies are electronic, with no zero-point energy unless they say so. PET-MAD ran with D3 dispersion. The slab is Al66Ti18, with its lowest 48 atoms held, in a cell of 1.40 nm² by 25 Å, with a dipole correction. Its k-mesh is 2×2 shifted for structures and 3×3 shifted for energies, which are extrapolated from a Gaussian smearing of 0.2 eV. Each energy had a search for lower electronic states. rev-vdW-DF2's also tested for a magnet, and the other methods have spin only where it found one. Each layer is the lowest that was found with every copy whole and touching the slab, and with no atom of the slab over about 1.8 Å from its site. It has to repeat with the cell, so an order that doesn't fit is missed. Copies may not come within bonding distance, of about 1.25 single bonds, except by metal, Si or B atoms, or as bare P. Nothing here tests a layer against breaking up, or against a compound of the film.", "known_errors": ["Against 9 binding energies of H, O and small molecules on Ru, Rh and Ir, derived from measurements, the mean absolute error was 0.33 eV (29% of the mean size) in rev-vdW-DF2, 0.49 (43%) in r²SCAN+rVV10, 0.33 (29%) in optB88-vdW and 0.29 (25%) in RPBE. In rev-vdW-DF2, all of them were too strong. RPBE's error is mostly that of NH₃ and two alkanes, which it binds too weakly or not at all. In rev-vdW-DF2, 7 differences between them of over 0.2 eV (0.61 on average) were 25% off, and 100% had the right sign. So rev-vdW-DF2 missed our pass mark (0.2 eV and 25%, with differences under 50% off and 85% right in sign). Trends between faces are barely tested. No measured case had a halogen, a precursor or a large ligand, or was on Mo or a compound.", "Against the 7 densest layers seen in vacuum on Ru and Rh, the mean absolute error was 0.10 of a layer (17% of the mean size) in rev-vdW-DF2, 0.14 (23%) in r²SCAN+rVV10, 0.10 (17%) in optB88-vdW and 0.08 (14%) in RPBE. Ours end where one more molecule binds by under 30 kT, partly at assumed temperatures, and Cl's and Br's were 56% and 31% too dense in rev-vdW-DF2, though slow sticking may limit the measured ones. Against 2 measured falls of binding with coverage on Ru, the mean absolute error was 0.18 eV (41% of the mean size) in rev-vdW-DF2, 0.15 (34%) in r²SCAN+rVV10, 0.18 (40%) in optB88-vdW and 0.07 (16%) in RPBE. So rev-vdW-DF2 met our pass mark (20% in the layers, and 0.2 eV and 50% in the falls). No measured case was of a large ligand, or on Mo or a compound.", "For 42 random fragments and faces, a search twice as long from another seed differed by 0.010 eV a copy on average over 216 counts (4% of their mean change with coverage), and 0.24 at worst, where no atom of the slab had moved by over 0.8 Å. Where one had, it was 0.037 eV a copy on average over 69 counts (11% of their mean change with coverage), and 0.23 at worst.", "In 54 random cases with no spin in the narrower cells, VASP's r²SCAN+rVV10 gave the changes in a copy's mean energy with coverage within 0.011 eV of this program's on average (2.4% of their mean size), and 0.05 eV at worst."], "search": "At each count the learned potential PET-MAD began 80 to 96 relaxations, of ordered and random arrangements and of changes to the lowest. Another learned potential also ranked the lowest, with short anneals. DFT relaxed up to 4 of each count, and a lower one may exist.", "reaction": "NH3(g) → NH3*", "how_to_read": "A further copy's energy is the mean for those added since the row before. Structures have z from the clean slab's highest atom, and leave out H. Distances between copies leave out H. Only the last listed copy vibrates, with everything else still, and it needn't be a typical one.", "clean_face_in_rev-vdW-DF2": {"sides_Å": [[10.84, 0.0], [-2.71, 12.91]], "repeats_of_its_smallest_cell": 6, "work_function_eV": 4.3, "highest_atoms_Å": "Ti 2.71 0.00 -1.28; Ti 8.13 0.00 -1.28; Ti 5.42 4.30 -1.28; Ti 0.00 4.30 -1.28; Ti 2.71 8.61 -1.28; Ti 8.13 8.61 -1.28; Al 5.42 0.00 -1.10; Al 0.00 0.00 -1.10; Al 8.13 4.30 -1.10; Al 2.71 4.30 -1.10; Al 5.42 8.61 -1.10; Al 0.00 8.61 -1.10; Al 4.06 2.15 0.00; Al 9.49 2.15 0.00; Al 6.78 6.46 0.00; Al 1.36 6.46 0.00; Al 4.07 10.76 0.00; Al -1.36 10.76 0.00; Al 6.78 2.15 0.00; Al 1.35 2.15 0.00; Al -1.36 6.46 0.00; Al 4.07 6.46 0.00; Al 6.78 10.76 0.00; Al 1.36 10.76 0.00"}, "layers": [{"copies": 1, "per_nm²": 0.7, "each_further_copy_eV": {"rev-vdW-DF2": -0.83, "r²SCAN+rVV10": -0.92, "optB88-vdW": -0.82, "RPBE": -0.51, "range": "0.41 eV, 53% of their mean size (0.10 eV without RPBE)", "signs": "agree"}, "in_rev-vdW-DF2": {"copies_by_their_bonds": {"N to 1 Al": 1}, "bonds_to_the_slab_Å": {"N–Al": "2.10"}, "mean_bader_charge_e": -0.05, "work_function_eV": 3.6, "largest_move_of_a_slab_atom_Å": 0.12, "the_last_copy's_wavenumbers_cm-1": "29 51 115 291 563 579 1192 1580 1581 3291 3410 3414", "structure_Å": "N 6.74 6.42 2.21"}}, {"copies": 4, "per_nm²": 2.9, "each_further_copy_eV": {"rev-vdW-DF2": -0.64, "r²SCAN+rVV10": -0.69, "optB88-vdW": -0.63, "RPBE": -0.29, "range": "0.40 eV, 71% of their mean size (0.06 eV without RPBE)", "signs": "agree"}, "mean_of_all_copies_eV": {"rev-vdW-DF2": -0.69, "r²SCAN+rVV10": -0.75, "optB88-vdW": -0.68, "RPBE": -0.35}, "in_rev-vdW-DF2": {"copies_by_their_bonds": {"N to 1 Al": 4}, "bonds_to_the_slab_Å": {"N–Al": "2.11"}, "to_the_nearest_other_copy_Å": "5.14 to 5.45", "mean_bader_charge_e": -0.12, "work_function_eV": 2.37, "largest_move_of_a_slab_atom_Å": 0.1, "the_last_copy's_wavenumbers_cm-1": "65 83 114 277 550 576 1151 1556 1573 3242 3361 3401", "structure_Å": "N 9.45 2.68 2.13; N 4.08 1.75 2.15; N 6.78 10.24 2.15; N 1.38 7.01 2.14"}}, {"copies": 6, "per_nm²": 4.3, "each_further_copy_eV": {"rev-vdW-DF2": -0.48, "r²SCAN+rVV10": -0.46, "optB88-vdW": -0.47, "RPBE": -0.08, "range": "0.40 eV, 107% of their mean size (0.02 eV without RPBE)", "signs": "agree"}, "mean_of_all_copies_eV": {"rev-vdW-DF2": -0.62, "r²SCAN+rVV10": -0.65, "optB88-vdW": -0.61, "RPBE": -0.26}, "in_rev-vdW-DF2": {"copies_by_their_bonds": {"N to 1 Al": 6}, "bonds_to_the_slab_Å": {"N–Al": "2.11"}, "to_the_nearest_other_copy_Å": "5.09", "mean_bader_charge_e": -0.18, "work_function_eV": 2.21, "largest_move_of_a_slab_atom_Å": 0.08, "the_last_copy's_wavenumbers_cm-1": "64 111 117 278 548 576 1130 1541 1565 3204 3326 3372", "structure_Å": "N 1.36 7.01 2.11; N 6.78 7.01 2.11; N -1.35 11.32 2.11; N 4.07 11.32 2.11; N 9.49 2.71 2.11; N 4.07 2.71 2.11"}}, {"copies": 8, "per_nm²": 5.7, "each_further_copy_eV": {"rev-vdW-DF2": -0.17, "r²SCAN+rVV10": -0.14, "optB88-vdW": -0.19, "RPBE": 0.3, "range": "0.49 eV, 245% of their mean size (0.05 eV without RPBE)", "signs": "differ, but only by RPBE's"}, "mean_of_all_copies_eV": {"rev-vdW-DF2": -0.5, "r²SCAN+rVV10": -0.52, "optB88-vdW": -0.51, "RPBE": -0.12}, "in_rev-vdW-DF2": {"copies_by_their_bonds": {"N to 1 Al": 8}, "bonds_to_the_slab_Å": {"N–Al": "2.12 to 2.23"}, "to_the_nearest_other_copy_Å": "3.22 to 4.27", "mean_bader_charge_e": -0.2, "work_function_eV": 2.23, "largest_move_of_a_slab_atom_Å": 0.08, "the_last_copy's_wavenumbers_cm-1": "69 123 166 270 536 560 1120 1533 1565 3194 3315 3343", "structure_Å": "N 6.83 5.59 2.07; N 9.49 1.70 2.15; N 4.11 7.34 2.08; N -1.31 7.34 2.08; N -1.38 11.29 2.13; N 1.41 5.59 2.07; N 4.04 11.30 2.13; N 4.06 1.70 2.15"}}], "denser_layers": "With 9 copies DFT's relaxations left no such layer: a copy rose out of contact with the slab (1 start). So the last row is where the search ended, and a real layer may saturate before or after it.", "lower_structures": ["In rev-vdW-DF2, with 8 in the cell, a start in which a copy rose out of contact with the slab ended 0.23 eV a cell lower, so that layer is at best metastable."], "whether_the_methods_agree_on_further_copies": {"margin_eV": 0.05, "on_each_member's_sign": {"agree": 3, "disagree": 1}, "on_each_pair's_order": {"agree": 6, "disagree": 0}}, "at_equilibrium": {"about": "Which of these counts, or none, has the lowest free energy under 10 Pa of NH3 as an ideal gas. Every copy is given the last one's harmonic vibrations, or the nearest row's where that copy isn't bound as most are, with modes under 50 cm⁻¹ raised to that. The entropy of their arrangement is left out, so it's rough, and it says nothing of how fast the layer forms, or of whether it reacts instead.", "°C": [200, 300, 400], "copies": {"rev-vdW-DF2": [0, 0, 0], "r²SCAN+rVV10": [0, 0, 0], "optB88-vdW": [0, 0, 0], "RPBE": [0, 0, 0]}, "the_next_lowest_in_rev-vdW-DF2": ["1, at +0.25 eV a cell", "1, at +0.46 eV a cell", "1, at +0.67 eV a cell"]}, "run_times": ["a search for a fragment's layers with the learned potential PET-MAD (132 atoms): 2,813 s on 16 vCPUs (AMD EPYC).", "anneals by molecular dynamics, and relaxations with a learned potential, and not DFT, 5 runs (88 to 120 atoms): 90 to 139 s each on one shared H100.", "relaxations with a learned potential, and not DFT, 5 runs (88 to 120 atoms): 1 to 9 s each on one shared H100.", "rev-vdW-DF2 relaxation of a slab in our DFT code, 16 runs (84 to 120 atoms): 22 to 395 s each on 16 vCPUs (AMD EPYC).", "rev-vdW-DF2 single point on a slab in our DFT code, with a search for lower electronic states, 6 runs (84 to 116 atoms): 16 to 373 s each on 16 vCPUs (AMD EPYC).", "r²SCAN+rVV10 single point on a slab in our DFT code, with a search for lower electronic states, 5 runs (84 to 116 atoms): 87 to 239 s each on 16 vCPUs (AMD EPYC).", "optB88-vdW single point on a slab in our DFT code, with a search for lower electronic states, 5 runs (84 to 116 atoms): 23 to 72 s each on 16 vCPUs (AMD EPYC).", "RPBE single point on a slab in our DFT code, with a search for lower electronic states, 5 runs (84 to 116 atoms): 21 to 49 s each on 16 vCPUs (AMD EPYC).", "rev-vdW-DF2 force constants of an adsorbate by finite differences in our DFT code, 4 runs (88 to 116 atoms): 366 to 453 s each on 16 vCPUs (AMD EPYC)."]}